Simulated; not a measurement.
{"formula": "BaSnO3", "space_group": "Pm-3m", "property": "sound speeds, the Debye temperature, and rough estimates of the thermal conductivity", "method": {"name": "Christoffel's equation for sound, starting from the crystal as relaxed in MS2", "program": "VASP 6.6.1", "run_in": "MS2", "by_quantity": ["Debye temperature, longitudinal speed of sound, transverse speed of sound: MS2, from the elastic constants"], "in_general": "The elastic constants, from strained cells in the ground state's own method, give the speeds and the Debye temperature. Cahill's model gives the conductivity of a glass, and Slack's formula a rough one for the crystal, with no scattering calculated and the anharmonicity guessed from Poisson's ratio. In our test on 51 measured crystals, with r²SCAN's elastic constants, Slack's was typically off by a factor of 2.6, either way. The ground state's own program gives the stresses. Our own scripts fit the elastic constants to them, and apply the published formulas."}, "structure": {"cell": {"a": 4.146}, "sites": [["Ba", "1a", 0, 0, 0], ["Sn", "1b", 0.5, 0.5, 0.5], ["O", "3c", 0, 0.5, 0.5]], "relaxed_in": "MS2", "starting_structure": "a measured one from the Crystallography Open Database"}, "values": {"longitudinal_sound_speed_of_a_polycrystal_in_km/s": 6.21, "shear_sound_speed_of_a_polycrystal_in_km/s": 3.7, "Debye_mean_of_the_sound_speeds_in_km/s": 4.1, "highest_sound_speed_in_any_direction_in_km/s": 6.25, "lowest_sound_speed_in_any_direction_in_km/s": 3.66, "acoustic_impedance_of_a_polycrystal_in_MRayl": 44.0, "Debye_temperature_from_the_elastic_constants_in_K": 503, "least_lattice_thermal_conductivity_at_300_K_by_Cahill's_model_in_W/(m_K)": 1.1, "lattice_thermal_conductivity_at_300_K_by_Slack's_formula_in_W/(m_K)": 36.1}, "notes_on_the_results": {"notes": ["Sound, from the elastic constants by VASP's MS2: in a polycrystal 6.21 km/s lengthwise and 3.70 in shear, from a bulk modulus of 144 GPa, a shear modulus of 96.9 GPa and a density of 7.08 g/cm³. Its acoustic impedance is 44.0 MRayl.", "The three waves' speeds in km/s are 6.25, 3.66 and 3.66 along a. Over all directions they range from 3.66 to 6.25.", "Debye temperature: 503 K, from a mean speed of 4.10 km/s, which is over the single crystal's directions and weights the slowest waves most.", "Cahill's model gives 1.10 W/(m K) at 300 K for the conductivity that its lattice would have as a glass, which is roughly the least that it could have.", "Slack's formula gives 36 W/(m K) at 300 K, for 5 atoms in the primitive cell and a Grüneisen parameter of 1.39, which is only guessed from Poisson's ratio, 0.23. No scattering of phonons was calculated."]}, "run_times": {"this_calculation": ["The learned potential PET-OMat, finite-difference Hessian to precondition DFT's relaxation, 2 runs (5 atoms): 1 s each on 4 vCPUs (Intel Xeon).", "VASP, MS2 relaxation in a fixed cell for the elastic constants, 2 runs (5 atoms, 256 k-points, 1 step): 76 to 79 s each on 4 vCPUs (Intel Xeon).", "Together these used 10 vCPU-minutes."]}}